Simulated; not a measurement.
{"formula": "RbK2GdF6", "space_group": "C2/m", "property": "Bader charges", "method": {"name": "r²SCAN, with Bader's analysis of the density", "program": "our DFT code", "known_error": "In our tests on over 100 crystals, our DFT code's and VASP's mean charges of an element differed by 0.01 e in the median, and by about 0.3 e at most, in perchlorates, where our DFT code's match a calculation with all the electrons."}, "notes": ["A Bader charge is not an oxidation state: in a salt it's usually smaller, and in an alloy it also counts how the atoms share the space.", "Our own script averages the atoms' charges, and gives any maximum of the density on a bond between two like atoms of a non-metal or metalloid to those atoms.", "The remaining notes are on the crystal's structure and ground state.", "The gap of a halide in r²SCAN is typically 25 to 35% too narrow, by our tests.", "r²SCAN can choose the wrong magnetic order, or give one to a crystal that really has none."], "caution": "The crystal's structure or ground state is in some doubt; see the notes after the results.", "values": {"mean_charges_e": {"Rb": 0.91, "K": 0.9, "Gd": 2.3, "F": -0.84}, "mean_basin_volumes_Å3": {"Rb": 26.8, "K": 21.6, "Gd": 14.8, "F": 19.2}}, "structure": {"cell": {"a": 11.291, "b": 6.633, "c": 6.584, "beta": 123.82}, "sites": [["Rb", "2a", 0, 0, 0], ["K", "4i", 0.2471, 0, 0.7111], ["Gd", "2d", 0, 0.5, 0.5], ["F", "4i", 0.2898, 0, 0.143], ["F", "8j", 0.0833, 0.2686, 0.3672]], "relaxed_in": "r²SCAN", "starting_structure": "a calculated one from the Open Quantum Materials Database"}, "ground_state": {"method": "r²SCAN", "program": "our DFT code", "energy_above_hull_meV_per_atom": 54, "magnetic_order": "ferromagnetic", "kind_of_order_is_decided_in_this_method": false}, "notes_on_the_results": {"notes": ["The basins leave out 2% of the cell, where the density is under 0.001 electrons per bohr³.", "The remaining notes are on the crystal's structure and ground state.", "The magnetic order is undecided, since the lowest states are too close to rank with confidence.", "The gap depends on the order: in r²SCAN and on the same k-points, another state, with opposed spins and no net moment, has a gap that is 0.06 eV wider."]}, "run_times": {"this_property": ["Our DFT code, r²SCAN single point with Bader charges (10 atoms, 6×6×6 k-mesh, spin-polarised): 35 s on 16 vCPUs (Intel Xeon)."]}}